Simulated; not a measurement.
{"formula": "La2W3O12", "space_group": "C2/c", "property": "spin–orbit splittings at the band edges", "method": {"name": "r²SCAN with spin–orbit coupling", "program": "dft", "known_error": "In our tests on 11 semiconductors with no atom heavier than tellurium, r²SCAN's split-off energies were typically 5% under the measured ones (in Carrier and Wei, arXiv:cond-mat/0403409), while its gaps are usually too narrow, and its spin splittings have had only one test against measurement (Sakano et al., arXiv:1205.3005)."}, "notes": ["The bands, and so the gap, were made self-consistent with spin–orbit coupling, with no atom moved.", "The crystal has an inversion, which with time reversal keeps every level twofold, so no band's spins are split.", "Coordinates of k are in the reciprocal axes of the conventional cell.", "The remaining notes are on the crystal's structure and ground state.", "In a wide-gap oxide of Ti, V, Nb, Ta, Mo or W, the gap in r²SCAN is typically 0 to 15% below the measured edge of absorption, by our tests."], "values": {"r²SCAN_gap_without_the_coupling_eV": 4.28, "r²SCAN_gap_with_the_coupling_eV": 4.25, "valence_top_at": "zone-boundary point k = (0, 1, 0)", "conduction_bottom_at": "Γ", "valence_spin_splitting_meV": 0, "valence_spin_splitting_coefficient_α_eV_Å": 0, "conduction_spin_splitting_meV": 0, "conduction_spin_splitting_coefficient_α_eV_Å": 0}, "structure": {"cell": {"a": 7.902, "b": 11.846, "c": 11.717, "beta": 109.42}, "sites": [["La", "8f", 0.1816, 0.1264, 0.096], ["W", "4e", 0, 0.8819, 0.25], ["W", "8f", 0.1543, 0.3537, 0.5464], ["O", "8f", 0.0123, 0.0404, 0.8853], ["O", "8f", 0.0685, 0.3001, 0.9617], ["O", "8f", 0.1179, 0.2126, 0.4266], ["O", "8f", 0.1373, 0.4613, 0.4413], ["O", "8f", 0.1909, 0.2043, 0.7803], ["O", "8f", 0.219, 0.4223, 0.69]], "relaxed_in": "r²SCAN", "starting_structure": "a calculated one from the Materials Project"}, "ground_state": {"method": "r²SCAN", "program": "dft", "energy_above_hull_meV_per_atom": 0, "magnetic_order": "none"}, "notes_on_the_results": {"notes": ["Without the coupling, neither edge is a threefold level that lies clear of the other bands, so no split-off energy is given."]}, "run_times": {"this_property": ["r²SCAN+SOC single point with band energies (34 atoms, 18 k-points, with a search for the band edges over many further k-points): 41 s on 16 vCPUs (AMD EPYC)."]}}